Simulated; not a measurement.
{"formula": "BaCu2P4", "space_group": "Fddd", "property": "surface energy and work function", "of": {"face": "(1 3 3)", "termination": "CuP2, with P at 0.27 Å beneath it as cut"}, "method": {"name": "r²SCAN on a slab", "program": "dft", "known_error": "In our r²SCAN tests, work functions were 0.2 eV too low on average and up to 0.7 (37 faces of 16 crystals), and five elements' mean surface energies within 21% of measurement; compounds' are untested."}, "notes": ["The surface stress is rough: in our test on one face of a metal, it went from 0.8 to 1.9 N/m with the mesh and the thickness.", "The slab is bare and stoichiometric. A learned potential (PET-OMat) chose its cut and starting positions, from which r²SCAN relaxed it. A reconstruction may have been missed, and no other thickness was tried."], "structure": {"origin_choice": 2, "cell": {"a": 5.436, "b": 10.204, "c": 18.948}, "sites": [["Ba", "8a", 0.125, 0.125, 0.125], ["Cu", "16g", 0.125, 0.125, 0.5033], ["P", "32h", 0.0578, 0.3154, 0.5707]], "relaxed_in": "r²SCAN", "starting_structure": "a calculated one from the Materials Project", "slab": {"atoms": 56, "thickness_A": 10.5, "surface_cell": {"a": 9.62, "b": 10.76, "gamma": 104.6}}}, "values": {"surface_energy_J_per_m2": 0.64, "work_function_eV": 3.87, "tensile_surface_stress_averaged_over_directions_N_per_m": 0.3, "outer_atoms_move_out_from_slab_middle_A": {"Cu": -0.52, "P": 0.07}}, "ground_state": {"method": "r²SCAN", "program": "dft", "energy_above_hull_meV_per_atom": 0, "magnetic_order": "none"}, "notes_on_the_results": {"notes": ["The cut breaks 12.0 Ba–P (3.22 to 3.34 Å), 6.0 Cu–P (2.30 to 2.35 Å), 3.0 Cu–Cu (2.89 Å) and 2.0 P–P (2.33 Å) bonds per nm², besides 10.0 Ba–P (3.79 to 3.89 Å) contacts, for the two new faces together."]}, "run_times": {"this_property": ["The learned potential PET-OMat, first guess at the structure, which DFT may not use (14 atoms): 12 s on 4 vCPUs (AMD EPYC).", "The learned potential PET-OMat, screening and relaxations of candidate slabs, 3 runs (at most 112 atoms): from 67 s (1 face) to 5.6 min (12 faces) on 16 vCPUs (AMD EPYC), summing to 8.4 min.", "r²SCAN relaxation in a fixed cell, 4 runs (cell with vacuum): from 42 s (42 atoms, 28 k-points, 5 steps) to 95 s (56 atoms, 28 k-points, 6 steps) on 16 vCPUs (AMD EPYC), summing to 4.7 min.", "r²SCAN single point, 8 runs: from 27 s (14 atoms, 700 k-points) to 1.7 min (56 atoms, 36 k-points, cell with vacuum) on 16 vCPUs (AMD EPYC), summing to 8.5 min.", "Together these used 5.8 vCPU-hours.", "These runs were for 4 cuts of its faces together."]}}